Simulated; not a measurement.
{"formula": "LaFeO3", "space_group": "Pnma", "property": "core-level binding energy in X-ray photoemission", "of": {"line": "O 1s"}, "method": {"name": "r²SCAN+U (U = 2.5 eV on Fe) without the valence electrons' spin–orbit coupling, with a core electron taken out of one atom in a supercell of 80 atoms, and the valence electrons relaxed (ΔSCF)", "program": "dft", "known_error": "We have set no line with a U against a measurement. Without one, r²SCAN's own energies in crystals with a gap were usually too high, by up to 1.3 eV for a 1s line and 3.8 for others."}, "notes": ["The spins were started in the crystal's antiferromagnetic order.", "Counted from the valence band's top, an energy tells as much of that top as of the atom's charge, and a spectrum that is counted from the Fermi level would lie higher.", "The sites of O are numbered as the structure lists them, and a value without a site is the mean over its atoms.", "The energies are the calculation's own, with no measured line to set their scale. In the supercell, the DFT code's search for a lower state of the electrons was off. Satellites, vibrations and surfaces are left out.", "The remaining notes are on the crystal's structure and ground state.", "In our tests on oxides, the gap in r²SCAN with a U missed measured ones by 0.5 eV on average, and was about as often too wide as too narrow.", "r²SCAN+U can choose the wrong magnetic order, or give one to a crystal that really has none."], "values": {"binding_energy_from_the_valence_band_top_eV": 528.07, "binding_energy_from_the_valence_band_top_by_site_eV": {"O1": 528.07, "O2": 528.07}, "counted_from": "the valence band's top"}, "structure": {"cell": {"a": 5.588, "b": 7.869, "c": 5.557}, "sites": [["La", "4c", 0.0328, 0.25, 0.4928], ["Fe", "4a", 0, 0, 0], ["O", "4c", 0.4838, 0.25, 0.5769], ["O", "8d", 0.2154, 0.541, 0.716]], "relaxed_in": "r²SCAN+U (U = 2.5 eV on Fe)", "starting_structure": "a measured one from the Crystallography Open Database"}, "ground_state": {"method": "r²SCAN+U", "program": "dft", "energy_above_hull_meV_per_atom": 0, "magnetic_order": "antiferromagnetic"}, "notes_on_the_results": {"notes": ["The same calculation in plain r²SCAN gives a mean of 528.46 eV.", "The hole leaves the supercell charged. The DFT code adds 0.31 eV for its periodic images, with the electrons' permittivity of 6.7 to 6.8 that it gives in PBEsol+U."]}, "run_times": {"this_property": ["r²SCAN+U single point (20 atoms, 32 k-points, spin-polarised): 14 s on 4 vCPUs (AMD EPYC).", "PBEsol+U DFPT permittivity and Born charges with their ground state (20 atoms, 72 k-points, further k-points of its own for the field's response, spin-polarised): 93 s on 16 vCPUs (AMD EPYC).", "pydefect, image-charge correction: 2 s on 4 vCPUs (Intel Xeon).", "r²SCAN+U ΔSCF core-level binding energy from a ground state and a core-hole run, 2 runs (80 atoms, 8 k-points, spin-polarised): 4.2 to 5.0 min each on 16 vCPUs (AMD EPYC).", "r²SCAN single point (20 atoms, 32 k-points, spin-polarised): 13 s on 4 vCPUs (AMD EPYC).", "r²SCAN ΔSCF core-level binding energy from a ground state and a core-hole run, 2 runs (80 atoms, 8 k-points, spin-polarised): 4.1 to 4.6 min each on 16 vCPUs (AMD EPYC).", "Together these used 5.2 vCPU-hours."]}}